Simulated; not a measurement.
{"formula": "LaNi3Ga4", "space_group": "P4/mmm", "property": "Bader charges", "method": {"name": "r²SCAN, with Bader's analysis of the density", "program": "our DFT code", "known_error": "In our tests on over 100 crystals, our DFT code's and VASP's mean charges of an element differed by 0.01 e in the median, and by about 0.3 e at most, in perchlorates, where our DFT code's match a calculation with all the electrons."}, "notes": ["Sites are numbered by element in the order of the structure's list, and are given only where an element's atoms differ by 0.05 e or more.", "A Bader charge is not an oxidation state: in a salt it's usually smaller, and in an alloy it also counts how the atoms share the space.", "Our own script averages the atoms' charges, and gives any maximum of the density on a bond between two like atoms of a non-metal or metalloid to those atoms.", "Electrons between the atoms, as in an electride, count as an atom's unless the density has a maximum there."], "values": {"mean_charges_e": {"La": 1.49, "Ni": -0.69, "Ga": 0.14}, "charges_of_unlike_sites_e": {"Ni1": -0.64, "Ni2": -0.71}, "mean_basin_volumes_Å3": {"La": 21.0, "Ni": 15.7, "Ga": 15.6}}, "structure": {"cell": {"a": 4.062, "c": 7.916}, "sites": [["La", "1a", 0, 0, 0], ["Ni", "1b", 0, 0, 0.5], ["Ni", "2h", 0.5, 0.5, 0.1525], ["Ga", "4i", 0, 0.5, 0.3292]], "relaxed_in": "r²SCAN", "starting_structure": "a calculated one from the Alexandria database"}, "ground_state": {"method": "r²SCAN", "program": "our DFT code", "energy_above_hull_meV_per_atom": 106, "magnetic_order": "none"}, "run_times": {"this_property": ["Our DFT code, r²SCAN single point with Bader charges (8 atoms, 648 k-points): 26 s on 4 vCPUs (AMD EPYC)."]}}